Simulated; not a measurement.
{"formula": "TiO2", "space_group": "Pbcn", "property": "point defect", "of": {"defect": "interstitial O"}, "method": {"name": "HSE06 supercell at one k-point, with the atoms held where r²SCAN left them after a search in PBEsol, and corrected for its size", "program": "VASP 6.6.1, with our DFT code for the band gap and the permittivities, and pydefect 0.10.1 for the correction", "known_error": "This sort of defect wasn't checked systematically, but donors' levels deeper than 0.1 eV were 0.3 eV from measured ones on average, and anion vacancies' 0.5 eV."}, "notes": ["Charges from +2 to −2 were calculated, in a supercell of 96 atoms whose images lie 10.6 Å apart. There, at one mean-value k-point, away from Γ, VASP relaxed 19 defect structures with PBEsol, and then, with r²SCAN, the best at each charge that the defect held. A relaxation stops, often at its first step in the second functional, once it is predicted to gain under 4 meV more in the first or 8 meV in the second, and that gain is counted. One that runs out of steps may have up to 50 meV left. The size correction (after Kumagai and Oba) uses a static permittivity of 31 to 88 by axis.", "VASP then ran HSE06 on six of the defect's structures and on the perfect cell, with the atoms held. Those are the states that were stable in r²SCAN or might become so, and the hybrid hasn't tested any other charge. The valence-band top is the perfect cell's highest level, moved by r²SCAN's step from its k-point to the true top, and the gap of 4.2 eV is HSE06's by our DFT code.", "Only the nearest neighbours are listed, so longer bonds may be left out.", "In such a compound of Ti, HSE06's gap may be too wide as well as too narrow, and the levels' depths err with it.", "The remaining notes are on the crystal's structure and ground state.", "A real form can lie above another if it is made at high pressure or temperature. DFT can also misrank two forms, as r²SCAN puts rutile above anatase, and hcp Co above bcc.", "In a wide-gap oxide of Ti, V, Nb, Ta, Mo or W, the gap in r²SCAN is typically 0 to 15% below the measured edge of absorption, by our tests."], "caution": "Some of these results are doubtful; see the notes after them.", "values": {"host_band_gap_eV": 4.19, "stable_charges": null, "transition_levels": [{"charges": "+2/0", "above_valence_band_eV": 1.35, "below_conduction_band_eV": 2.84}, {"charges": "0/-2", "above_valence_band_eV": 2.63, "below_conduction_band_eV": 1.56}]}, "structure": {"cell": {"a": 4.545, "b": 5.513, "c": 4.894}, "sites": [["Ti", "4c", 0, 0.1757, 0.25], ["O", "8d", 0.2289, 0.1182, 0.5808]], "relaxed_in": "r²SCAN", "starting_structure": "a measured one from the Crystallography Open Database"}, "ground_state": {"method": "r²SCAN", "program": "our DFT code", "energy_above_hull_meV_per_atom": 8, "magnetic_order": "none"}, "notes_on_the_results": {"notes": ["The study in r²SCAN has these doubts. A separate search, for the crystal's doping limits, found this defect lower, with a formation energy at the valence-band top of 11.79 eV at a charge of −3. So which charges are stable isn't settled, nor is any level or energy that this undercuts. The hybrid ran only on its structures, so a level beside a charge of −3 isn't settled here either.", "As the Fermi level rises through the gap, the defect's charge seems to go from +2 to 0, then −2. (+2/0) lies 1.35 eV above the valence-band top and 2.84 eV below the conduction-band bottom. It takes more than one electron at once (negative U), and there the charge +1 lies 0.14 eV higher. (0/−2) lies 2.63 eV above the valence-band top and 1.56 eV below the conduction-band bottom. It takes more than one electron at once (negative U), and there the charge −1 lies 0.87 eV higher.", "Counting from the valence-band top, the study from r²SCAN's energies, in the same gap, has (+2/0) at 1.21 eV; (0/−2) at 2.35 eV.", "At a charge of −2, it has 4 Ti at 2.03 to 2.12 Å and 3 O at 2.10 to 2.23 Å, and one O atom has moved 0.9 Å away from it. At a charge of 0, it has 1 O at 1.46 Å. At a charge of +2, it has 2 O at 1.46 Å.", "At a charge of +1, HSE06 leaves a force of 1.4 eV/Å, net of any in the perfect cell, on an atom of a localised state that misses being stable by 0.14 eV, so that state might gain up to some tenths of an eV by relaxing.", "The remaining notes are on the crystal's structure and ground state.", "The crystal lies 8 meV per atom above another structure of this formula, a measured one (COD 7206075) in space group I4_1/amd."]}, "run_times": {"this_property": ["Our DFT code, r²SCAN single point (12 atoms, 72 k-points): 7 s on 4 vCPUs (AMD EPYC).", "Our DFT code, HSE06 single point with band energies (12 atoms, 54 k-points, bands at 4 k-points): 35 s on 16 vCPUs (AMD EPYC).", "Our DFT code, r²SCAN single point with band energies (12 atoms, 192 k-points, bands at 4 k-points): 8 s on 4 vCPUs (AMD EPYC).", "Our DFT code, r²SCAN DFPT Γ-point phonons, permittivity and Born charges with their ground state (12 atoms, 72 k-points, further k-points of its own for the field's response): 19 s on 16 vCPUs (AMD EPYC).", "pydefect, finite-size charge corrections, 29 runs: 1 to 4 s each on 4 vCPUs (AMD EPYC), summing to 68 s.", "Its runs, timed or not, include those on the perfect crystal, and the semilocal search for the defect's structures."]}}